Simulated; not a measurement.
{"formula": "LiBr", "space_group": "Fm-3m", "property": "the electronic and static permittivities, Born charges and optical vibrations at Γ", "method": {"name": "the dielectric response, starting from the crystal as relaxed in r²SCAN+D3", "program": "our DFT code", "run_in": "r²SCAN+D3", "as_run": ["Our DFT code calculated the response to a field and the vibrations at Γ by perturbation theory in r²SCAN+D3, for the relaxed crystal."], "by_quantity": ["birefringence: r²SCAN+D3, of the electrons alone, at long wavelengths; in size", "refractive index: r²SCAN+D3, of the electrons alone, at long wavelengths"], "in_general": "Perturbation theory gives the electronic permittivity and, except in most magnets, the Born charges. Where it can't take the ground state's functional, another stands in. Harmonic vibrations give the ions' part. Against measurements, r²SCAN's electronic permittivity was typically 5% off (HSE06's 2%), at worst 31% high or 66% low, and the top frequency 3%. Across 120 crystals, r²SCAN's static permittivity was typically 4% off below 20, and 21% above. Our DFT code gives the electrons' response and force constants. A repeat uses VASP. Our own scripts take slopes where runs give only forces or Berry phases, impose symmetry and sum rules, find the modes, and apply Gonze and Lee's formulas."}, "notes": ["Our DFT code calculated the response to a field and the vibrations at Γ by perturbation theory in r²SCAN+D3, for the relaxed crystal."], "structure": {"cell": {"a": 5.421}, "sites": [["Li", "4a", 0, 0, 0], ["Br", "4b", 0.5, 0.5, 0.5]], "relaxed_in": "r²SCAN+D3", "starting_structure": "a measured one from the Crystallography Open Database"}, "values": {"electronic_permittivity": 3.27, "static_permittivity": 12.2, "refractive_index": 1.808, "birefringence": 0, "lowest_optical_vibration_at_Γ_in_cm⁻¹": 178, "highest_vibration_at_Γ_without_the_longitudinal_shift_in_cm⁻¹": 178, "highest_vibration_at_Γ_with_the_longitudinal_shift_in_cm⁻¹": 345}, "notes_on_the_results": {"notes": ["Electronic permittivity ε∞, with the ions held: 3.27. Well below the gap and above the vibrations, the mean gives a refractive index of 1.808.", "Born charges in e, as means over directions: Li +1.21, Br −1.21.", "Static permittivity, with the ions free and the cell held: 12.2. The ions' part comes from the vibration at 178 cm⁻¹, whose kinetic energy is 92% Li.", "Optical vibrations at Γ, without the longitudinal shift, in cm⁻¹: 178* (×3). Those marked * are infrared-active. With the field that a long polar wave brings, the highest frequency in any direction is 345 cm⁻¹."]}, "run_times": {"this_calculation": ["Our DFT code, r²SCAN+D3 DFPT Γ-point phonons, permittivity and Born charges with their ground state (2 atoms, 6×6×6 k-mesh, 6×6×6 k-mesh for the field's response in a reduced basis): 8 s on 4 vCPUs (Intel Xeon)."]}}